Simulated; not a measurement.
{"formula": "MgHfRhIn", "space_group": "P4mm", "property": "surface energy and work function", "of": {"face": "(0 0 1)", "terminations": ["Mg, with Rh at 1.62 Å beneath it as cut", "In, with Hf at 2.19 Å beneath it as cut"]}, "method": {"name": "r²SCAN on a slab", "program": "dft", "known_error": "In our r²SCAN tests on four faces of Fe and Ni, work functions were 0.25 to 1.0 eV too low, and Fe's mean surface energy matched measurement; other magnets' are untested."}, "notes": ["The slab was started in the crystal's magnetic order, and no other was tried at the face.", "The surface stress is rough: in our test on one face of a metal, it went from 0.8 to 1.9 N/m with the mesh and the thickness.", "The cut breaks 39.9 Mg–In (3.10 Å) bonds per nm², for the two new faces together.", "The slab's two sides differ, so its energy and stress are their means, and any pair of numbers is in the order of the terminations.", "The slab is bare and stoichiometric. A learned potential (PET-OMat) chose its cut and starting positions, from which r²SCAN relaxed it, with its middle held. A reconstruction may have been missed, and no other thickness was tried.", "The values leave out spin–orbit coupling."], "caution": "The crystal's structure or ground state is in some doubt; see the notes after the results.", "structure": {"cell": {"a": 3.168, "c": 7.517}, "sites": [["Mg", "1a", 0, 0, 0], ["Hf", "1a", 0, 0, 0.4238], ["Rh", "1b", 0.5, 0.5, 0.2152], ["In", "1b", 0.5, 0.5, 0.7149]], "relaxed_in": "r²SCAN", "starting_structure": "a calculated one from the Alexandria database", "slab": {"atoms": 8, "thickness_A": 15.0, "surface_cell": {"a": 3.17, "b": 3.17, "gamma": 90.0}}}, "values": {"mean_surface_energy_J_per_m2": 0.87, "work_function_eV": [3.06, 3.77], "mean_tensile_surface_stress_averaged_over_directions_N_per_m": -0.4, "outer_atoms_move_out_from_slab_middle_A": [{"Mg": -0.06}, {"In": -0.13}]}, "ground_state": {"method": "r²SCAN", "program": "dft", "energy_above_hull_meV_per_atom": 45, "magnetic_order": "ferromagnetic", "kind_of_order_is_decided_in_this_method": false}, "notes_on_the_results": {"notes": ["The remaining notes are on the crystal's structure and ground state.", "The magnetic order is undecided, since the lowest states are too close to rank with confidence. DFT often gives a metal weak moments that the real one lacks, so this one's may not be real."]}, "run_times": {"this_property": ["The learned potential PET-OMat, first guess at the structure, which DFT may not use (4 atoms): 8 s on 4 vCPUs (Intel Xeon).", "The learned potential PET-OMat, screening and relaxations of candidate slabs, 3 runs (at most 96 atoms): from 24 s (1 face) to 90 s (14 faces) on 16 vCPUs, summing to 2.4 min.", "r²SCAN relaxation in a fixed cell, 9 runs (spin-polarised, cell with vacuum): from 62 s (8 atoms, 144 k-points, 4 steps) to 7.0 min (32 atoms, 36 k-points, 6 steps) on 16 vCPUs, summing to 28 min.", "r²SCAN single point, 6 runs: from 80 s (4 atoms, 2,916 k-points, spin-polarised) to 3.9 min (4 atoms, 2,898 k-points, spin-polarised) on 4 vCPUs (Intel Xeon), summing to 14 min.", "r²SCAN single point, 6 runs: from 38 s (16 atoms, 126 k-points, cell with vacuum) to 5.5 min (32 atoms, 72 k-points, spin-polarised, cell with vacuum) on 16 vCPUs (Intel Xeon), summing to 14 min.", "Together these used 13 vCPU-hours.", "These runs were for 6 cuts of its faces together."]}}